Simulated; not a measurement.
{"formula": "K3SmTb2Te6", "space_group": "C2/m", "property": "relaxed structure and formation energy", "method": {"name": "r²SCAN+rVV10", "program": "our DFT code"}, "notes": ["A learned potential took the relaxation's first steps, and DFT finished it. No distortion of lower symmetry was looked for, except any that an order of spins or orbitals brings, so the crystal may be unstable against one.", "The values with spin–orbit coupling rest on a further run, with no atom moved. All the others leave it out. In our tests on six compounds, our DFT code and VASP differed by 0.01 eV per atom on average in the coupling's effect on the formation energy.", "The hull is built from a list of measured and predicted phases of these elements, in the same method. Most of those were relaxed by a learned potential and then loosely by DFT, which in a few left the potential's cell as it was.", "A label such as K1 counts that element's sites, in the structure's order.", "The formation energy is relative to bcc K, rhombohedral Sm, hcp Tb (taken without spin, though weak 5d moments would lower that metal by about 20 meV per atom in r²SCAN with 4f frozen) and trigonal Te.", "Our list of phases has no other structure of this formula, so none was compared.", "Sm and Tb are calculated as trivalent, with their 4f electrons held in the core, so those moments and levels are left out. Their PAW files are pslibrary's, regenerated with an added f projector that was set by agreement with VASP.", "Holding 4f in the core leaves false steps in formation energy from one lanthanide to the next. The energy above the hull mostly cancels these steps. A frozen 4f shell overstates the lanthanides' contraction. In our r²SCAN tests against measured cells, insulators' volumes were typically 2% too large with Pr or Nd and 1 to 2% too small with Dy to Tm, against 0.5% too large with Y, La or Lu. Sm's empty 4f level may really lie below the conduction band, and narrow the gap.", "The gap in r²SCAN+rVV10 is typically 20 to 30% too narrow, by our tests.", "With spin–orbit coupling a gap in r²SCAN+rVV10 is usually too narrow, so it needn't be nearer the real one than the gap without.", "Its values with spin–orbit coupling are our DFT code's without it, plus the changes that VASP finds in r²SCAN, since our DFT code can't add it with our PAW files that hold 4f electrons in the core."], "structure": {"cell": {"a": 7.775, "b": 13.468, "c": 8.508, "beta": 107.74}, "sites": [["K", "2a", 0, 0, 0], ["K", "4g", 0, 0.3346, 0], ["Sm", "2d", 0, 0.5, 0.5], ["Tb", "4h", 0, 0.1668, 0.5], ["Te", "4i", 0.234, 0, 0.7132], ["Te", "8j", 0.2397, 0.3315, 0.7136]], "relaxed_in": "r²SCAN+rVV10", "before_relaxation": {"source": "a calculated one from the Alexandria database", "space_group": "C2/m", "cell": {"a": 7.85, "b": 13.596, "c": 8.654, "beta": 107.62}, "sites": [["K", "2a", 0, 0, 0], ["K", "4g", 0, 0.3344, 0], ["Sm", "2d", 0, 0.5, 0.5], ["Tb", "4h", 0, 0.1669, 0.5], ["Te", "4i", 0.2329, 0, 0.71], ["Te", "8j", 0.2387, 0.3315, 0.7104]]}}, "values": {"formation_energy_eV_per_atom": -1.666, "energy_above_hull_meV_per_atom": 0, "band_gap_eV": 1.52, "gap_is_direct": false, "least_direct_gap_eV": 2.13, "density_g_per_cm3": 5.29, "volume_Å3_per_atom": 35.36, "magnetic_order_without_4f_moments": "none", "formation_energy_with_spin_orbit_eV_per_atom": -1.652, "band_gap_with_spin_orbit_eV": 1.22, "least_direct_gap_with_spin_orbit_eV": 2.0, "dimensions_of_bonding": 3, "is_polar": false, "nearest_neighbours_Å": {"Tb–Te": 3.1, "Sm–Te": 3.14, "K–Te": 3.46}, "neighbours": {"K1": "6 Te (2 at 3.46 and 4 at 3.49 Å) [KTe₆ octahedron, angles 80 to 100°]", "K2": "6 Te (2 at 3.47, 2 at 3.48 and 2 at 3.49 Å) [KTe₆ octahedron, angles 80 to 100°]", "Sm": "6 Te at 3.14 Å [SmTe₆ octahedron]", "Tb": "6 Te at 3.10 Å [TbTe₆ octahedron]", "Te1": "2 Tb at 3.10 Å, 1 Sm at 3.14 Å and 3 K (1 at 3.46 and 2 at 3.48 Å)", "Te2": "2 Tb at 3.10 Å, 1 Sm at 3.14 Å and 3 K (1 at 3.47 and 2 at 3.49 Å)"}, "lowest_mixture_of_other_formulas": [{"formula": "KTbTe2", "space_group": "R-3m", "share_of_atoms": 0.667, "formation_energy_eV_per_atom": -1.663, "structure_is_by_analogy": true}, {"formula": "KSmTe2", "space_group": "R-3m", "share_of_atoms": 0.333, "formation_energy_eV_per_atom": -1.673, "structure_is_from": "the Materials Project"}], "energy_above_that_mixture_meV_per_atom": 0}, "notes_on_the_results": {"notes": ["Through its 6 Te, Sm shares edges with 6 Tb. Through its 6 Te, Tb shares edges with 3 Sm and 3 Tb. That count leaves out K.", "No moments survive from a start with parallel spins.", "The band gap is indirect, from Γ to the zone-boundary point k = (0.5, 0.5, −0.5). The least direct gap lies at a point near k = (0, 0.84, 0). Here k is in the reciprocal axes of the conventional cell.", "In VASP's r²SCAN, the gap with spin–orbit coupling is 1.26 eV, against 1.56 eV without it. Its band edges weren't searched for again with spin–orbit coupling, so its gap with that may be too wide."], "on_the_method": {"known_error": "On compounds with a large volume per atom in our tests, it missed measured formation enthalpies by 0.06 eV per atom and volumes by 1.7% on average. Its competing phases and elements may have used any of our builds. Put on one zero, their energies agreed within 0.13 meV per atom in nine of ten, but about one magnetic run in fifty ended in another state."}}, "run_times": {"relaxation_and_ground_state": ["The learned potential PET-OMat, first guess at the structure, which DFT may not use (12 atoms): 7 s on 4 vCPUs (AMD EPYC).", "Our DFT code, r²SCAN+rVV10 single point (12 atoms, 3×3×3 k-mesh, spin-polarised): 56 s on 4 vCPUs (Intel Xeon).", "Our DFT code, r²SCAN+rVV10 relaxation, 2 runs (12 atoms): 11 s (3×3×3 k-mesh, 6 steps) and 15 s (100 k-points, 2 steps) on 16 vCPUs (Intel Xeon).", "Our DFT code, r²SCAN+rVV10 single point with band energies, 3 runs (12 atoms, 3×3×3 k-mesh): from 13 s (bands at 52 k-points) to 21 s (bands at 81 k-points) on 16 vCPUs (Intel Xeon), summing to 47 s."]}}